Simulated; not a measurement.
{"material": "amorphous Sm₀.₉Al₀.₁O₁.₅ on GaN", "family": "amorphous insulators on GaN and silicon carbide", "design": {"channel": "GaN", "host": "Sm", "guest": "Al", "share": 0.1, "nitrogen": 0}, "what": "one periodic stack of amorphous Sm₀.₉Al₀.₁O₁.₅ and GaN(0001), with two interfaces", "formula": "Al4Ga120Sm36H18N120O69", "method": "Quenched from the melt with the learned potential PET-MAD, and partly relaxed in r²SCAN (our DFT code) with the channel's inner planes held. The barriers use this stack's line-up, HSE06 edges for the channel, and dielectric-dependent PBE0 edges for the vibrating glass. The channel is two mirrored halves, whose backs are capped with hydrogen and face each other across a gap.", "check_against_measurements": {"summary": "Barriers for holes were compared with 18 photoemission values from three groups, mostly of simple oxides on GaN. A change of insulator within one group's values was 0.63 eV off, against 1.03 eV for predicting no change, but among the metal oxides alone it was hardly better than predicting no change. Barriers for electrons failed the same check (1.6 eV off, no better than no change), and oxynitrides, the interface's own dipole and the other properties are unchecked.", "properties": {"barrier for holes": {"bar": "missed, with an error in a change of 0.63 eV, where 0.5 was allowed and predicting no change gives 1.03", "least_change_taken_as_resolved": "0.65 eV"}}, "failed": {"barrier for electrons": "an error in a change of 1.63 eV, against a bar of 0.50 and 1.60 for predicting no change"}}, "known_limit": "Against 12 measured cases on GaN and SiC, ten of this method's conduction edges were within about 0.8 eV, as often high as low. MgO's was about 3 eV too low, and that of an oxide of Al and Ti 1.5 eV too high. So a change in the barrier for electrons between insulators was no better than predicting none. Where our DFT code holds a lanthanide's 4f shell in the core, it uses pslibrary's PAW files with an added f projector. That projector was set by agreement with VASP, so a repeat in VASP isn't wholly independent.", "caveats": ["The learned potential treated Sm as Y. DFT has Sm with its 4f shell in the core, so the edges leave out any 4f levels.", "By our own rule, a cell is partly crystallised if its cations' strongest Bragg peak is over half a perfect crystal's. Glassy ones have 0.15 to 0.4 of it, and some lie between.", "The hybrid's gaps of these glasses can miss those of real films by about 2 eV either way. Silica's is 9.9 eV against a measured 8.9 (Afanas'ev and Stesmans, 2000), and MgO's barriers on GaN are 2.3 eV for holes and 0.1 for electrons, against a measured 1.2 and 2.8 (Supardan and colleagues, 2019)."], "quench_ps": 13.8, "partly_crystallised": false, "strongest_bragg_peak_of_the_cations": 0.401, "barriers_ev": {"electrons": 1.256, "holes": 0.926}, "r2scan_gap_at_one_k_point_ev": 2.258, "largest_force_left_ev_angstrom": 0.137, "structure_from_learned_potential": {"lattice_angstrom": [[9.567, 5.524, 0.0], [-9.567, 5.524, 0.0], [0.0, 0.0, 45.379]], "sites_fractional": [["Ga", 0.0025, 0.4993, 0.6196], ["Ga", 0.1682, 0.8329, 0.6177], ["Ga", 0.9951, 0.9949, 0.6192], ["Ga", 0.1707, 0.344, 0.6177], ["Ga", 0.3361, 0.6731, 0.6205], ["Ga", 0.3328, 0.1728, 0.6186], ["Ga", 0.5006, 0.5039, 0.6191], ["Ga", 0.6686, 0.8374, 0.6198], ["Ga", 0.5017, 0.0063, 0.6188], ["Ga", 0.6689, 0.333, 0.6198], ["Ga", 0.8347, 0.6661, 0.6084], ["Ga", 0.8426, 0.1668, 0.6178], ["N", 0.1677, 0.666, 0.6045], ["N", 0.3331, 0.0044, 0.6043], ["N", 0.1624, 0.1677, 0.6052], ["N", 0.3392, 0.5088, 0.6039], ["N", 0.5025, 0.838, 0.6051], ["N", 0.5036, 0.3372, 0.6049], ["N", 0.6681, 0.6698, 0.604], ["N", 0.8332, 0.9968, 0.6035], ["N", 0.6726, 0.1696, 0.6048], ["N", 0.8348, 0.4985, 0.604], ["N", 0.0023, 0.8341, 0.603], ["N", 0.003, 0.3377, 0.6031], ["Ga", 0.1672, 0.6659, 0.5616], ["Ga", 0.3339, 0.001, 0.5614], ["Ga", 0.166, 0.1669, 0.5618], ["Ga", 0.3338, 0.5015, 0.5613], ["Ga", 0.5, 0.8336, 0.5619], ["Ga", 0.5006, 0.3339, 0.5617], ["Ga", 0.6641, 0.6672, 0.5603], ["Ga", 0.8333, 0.9995, 0.5611], ["Ga", 0.6674, 0.1665, 0.5617], ["Ga", 0.8336, 0.4967, 0.5602], ["Ga", 0.0028, 0.8361, 0.5597], ["Ga", 0.0005, 0.3338, 0.5609], ["N", 0.0, 0.5, 0.547], ["N", 0.1667, 0.8333, 0.547], ["N", 0.0, 0.0, 0.547], ["N", 0.1667, 0.3333, 0.547], ["N", 0.3333, 0.6667, 0.547], ["N", 0.3333, 0.1667, 0.547], ["N", 0.5, 0.5, 0.547], ["N", 0.6667, 0.8333, 0.547], ["N", 0.5, 0.0, 0.547], ["N", 0.6667, 0.3333, 0.547], ["N", 0.8333, 0.6667, 0.547], ["N", 0.8333, 0.1667, 0.547], ["Ga", 0.0, 0.5, 0.5038], ["Ga", 0.1667, 0.8333, 0.5038], ["Ga", 0.0, 0.0, 0.5038], ["Ga", 0.1667, 0.3333, 0.5038], ["Ga", 0.3333, 0.6667, 0.5038], ["Ga", 0.3333, 0.1667, 0.5038], ["Ga", 0.5, 0.5, 0.5038], ["Ga", 0.6667, 0.8333, 0.5038], ["Ga", 0.5, 0.0, 0.5038], ["Ga", 0.6667, 0.3333, 0.5038], ["Ga", 0.8333, 0.6667, 0.5038], ["Ga", 0.8333, 0.1667, 0.5038], ["N", 0.1667, 0.6667, 0.4897], ["N", 0.3333, 1.0, 0.4897], ["N", 0.1667, 0.1667, 0.4897], ["N", 0.3333, 0.5, 0.4897], ["N", 0.5, 0.8333, 0.4897], ["N", 0.5, 0.3333, 0.4897], ["N", 0.6667, 0.6667, 0.4897], ["N", 0.8333, 1.0, 0.4897], ["N", 0.6667, 0.1667, 0.4897], ["N", 0.8333, 0.5, 0.4897], ["N", 0.0, 0.8333, 0.4897], ["N", 1.0, 0.3333, 0.4897], ["Ga", 0.1667, 0.6667, 0.4466], ["Ga", 0.3333, 1.0, 0.4466], ["Ga", 0.1667, 0.1667, 0.4466], ["Ga", 0.3333, 0.5, 0.4466], ["Ga", 0.5, 0.8333, 0.4466], ["Ga", 0.5, 0.3333, 0.4466], ["Ga", 0.6667, 0.6667, 0.4466], ["Ga", 0.8333, 1.0, 0.4466], ["Ga", 0.6667, 0.1667, 0.4466], ["Ga", 0.8333, 0.5, 0.4466], ["Ga", 0.0, 0.8333, 0.4466], ["Ga", 1.0, 0.3333, 0.4466], ["N", 0.0, 0.5, 0.4325], ["N", 0.1667, 0.8333, 0.4325], ["N", 0.0, 0.0, 0.4325], ["N", 0.1667, 0.3333, 0.4325], ["N", 0.3333, 0.6667, 0.4325], ["N", 0.3333, 0.1667, 0.4325], ["N", 0.5, 0.5, 0.4325], ["N", 0.6667, 0.8333, 0.4325], ["N", 0.5, 0.0, 0.4325], ["N", 0.6667, 0.3333, 0.4325], ["N", 0.8333, 0.6667, 0.4325], ["N", 0.8333, 0.1667, 0.4325], ["Ga", 0.0, 0.5, 0.3894], ["Ga", 0.1667, 0.8333, 0.3894], ["Ga", 0.0, 0.0, 0.3894], ["Ga", 0.1667, 0.3333, 0.3894], ["Ga", 0.3333, 0.6667, 0.3894], ["Ga", 0.3333, 0.1667, 0.3894], ["Ga", 0.5, 0.5, 0.3894], ["Ga", 0.6667, 0.8333, 0.3894], ["Ga", 0.5, 0.0, 0.3894], ["Ga", 0.6667, 0.3333, 0.3894], ["Ga", 0.8333, 0.6667, 0.3894], ["Ga", 0.8333, 0.1667, 0.3894], ["N", 0.1667, 0.6667, 0.3753], ["N", 0.3333, 1.0, 0.3753], ["N", 0.1667, 0.1667, 0.3753], ["N", 0.3333, 0.5, 0.3753], ["N", 0.5, 0.8333, 0.3753], ["N", 0.5, 0.3333, 0.3753], ["N", 0.6667, 0.6667, 0.3753], ["N", 0.8333, 1.0, 0.3753], ["N", 0.6667, 0.1667, 0.3753], ["N", 0.8333, 0.5, 0.3753], ["N", 0.0, 0.8333, 0.3753], ["N", 1.0, 0.3333, 0.3753], ["H", 0.3333, 1.0, 0.3528], ["H", 0.1667, 0.1667, 0.3528], ["H", 0.3333, 0.5, 0.3528], ["H", 0.5, 0.8333, 0.3528], ["H", 0.6667, 0.6667, 0.3528], ["H", 0.6667, 0.1667, 0.3528], ["H", 0.8333, 0.5, 0.3528], ["H", 0.0, 0.8333, 0.3528], ["H", 1.0, 0.3333, 0.3528], ["Ga", 0.9993, 0.4977, 0.0006], ["Ga", 0.1692, 0.8312, 0.0014], ["Ga", 0.0064, 0.0039, 0.9989], ["Ga", 0.1765, 0.3424, 0.999], ["Ga", 0.3377, 0.6662, 0.0022], ["Ga", 0.3366, 0.1675, 0.9995], ["Ga", 0.5055, 0.4975, 0.9989], ["Ga", 0.6744, 0.8361, 0.0034], ["Ga", 0.504, 0.9996, 0.9994], ["Ga", 0.6655, 0.3279, 0.9999], ["Ga", 0.8363, 0.6722, 0.9978], ["Ga", 0.8413, 0.1709, 0.9998], ["N", 0.1684, 0.6634, 0.0147], ["N", 0.3379, 0.0002, 0.0138], ["N", 0.1706, 0.1708, 0.0132], ["N", 0.3419, 0.5024, 0.0146], ["N", 0.5038, 0.8348, 0.015], ["N", 0.5023, 0.331, 0.0145], ["N", 0.6699, 0.6656, 0.0141], ["N", 0.8418, 0.0048, 0.0145], ["N", 0.6706, 0.1647, 0.0139], ["N", 0.8319, 0.5012, 0.0129], ["N", 0.0023, 0.8356, 0.0136], ["N", 0.0068, 0.3363, 0.0144], ["Ga", 0.1666, 0.666, 0.0575], ["Ga", 0.3346, 0.0007, 0.057], ["Ga", 0.1671, 0.1674, 0.0566], ["Ga", 0.3346, 0.4999, 0.0573], ["Ga", 0.5002, 0.8341, 0.0577], ["Ga", 0.5003, 0.3331, 0.0571], ["Ga", 0.667, 0.6653, 0.0571], ["Ga", 0.8353, 0.0015, 0.0574], ["Ga", 0.6672, 0.1665, 0.057], ["Ga", 0.8329, 0.5005, 0.0565], ["Ga", 0.9995, 0.8336, 0.0568], ["Ga", 0.0014, 0.3338, 0.0571], ["N", 0.0, 0.5, 0.0713], ["N", 0.1667, 0.8333, 0.0713], ["N", 0.0, 0.0, 0.0713], ["N", 0.1667, 0.3333, 0.0713], ["N", 0.3333, 0.6667, 0.0713], ["N", 0.3333, 0.1667, 0.0713], ["N", 0.5, 0.5, 0.0713], ["N", 0.6667, 0.8333, 0.0713], ["N", 0.5, 0.0, 0.0713], ["N", 0.6667, 0.3333, 0.0713], ["N", 0.8333, 0.6667, 0.0713], ["N", 0.8333, 0.1667, 0.0713], ["Ga", 0.0, 0.5, 0.1145], ["Ga", 0.1667, 0.8333, 0.1145], ["Ga", 0.0, 0.0, 0.1145], ["Ga", 0.1667, 0.3333, 0.1145], ["Ga", 0.3333, 0.6667, 0.1145], ["Ga", 0.3333, 0.1667, 0.1145], ["Ga", 0.5, 0.5, 0.1145], ["Ga", 0.6667, 0.8333, 0.1145], ["Ga", 0.5, 0.0, 0.1145], ["Ga", 0.6667, 0.3333, 0.1145], ["Ga", 0.8333, 0.6667, 0.1145], ["Ga", 0.8333, 0.1667, 0.1145], ["N", 0.1667, 0.6667, 0.1286], ["N", 0.3333, 1.0, 0.1286], ["N", 0.1667, 0.1667, 0.1286], ["N", 0.3333, 0.5, 0.1286], ["N", 0.5, 0.8333, 0.1286], ["N", 0.5, 0.3333, 0.1286], ["N", 0.6667, 0.6667, 0.1286], ["N", 0.8333, 1.0, 0.1286], ["N", 0.6667, 0.1667, 0.1286], ["N", 0.8333, 0.5, 0.1286], ["N", 0.0, 0.8333, 0.1286], ["N", 1.0, 0.3333, 0.1286], ["Ga", 0.1667, 0.6667, 0.1717], ["Ga", 0.3333, 1.0, 0.1717], ["Ga", 0.1667, 0.1667, 0.1717], ["Ga", 0.3333, 0.5, 0.1717], ["Ga", 0.5, 0.8333, 0.1717], ["Ga", 0.5, 0.3333, 0.1717], ["Ga", 0.6667, 0.6667, 0.1717], ["Ga", 0.8333, 1.0, 0.1717], ["Ga", 0.6667, 0.1667, 0.1717], ["Ga", 0.8333, 0.5, 0.1717], ["Ga", 0.0, 0.8333, 0.1717], ["Ga", 1.0, 0.3333, 0.1717], ["N", 0.0, 0.5, 0.1858], ["N", 0.1667, 0.8333, 0.1858], ["N", 0.0, 0.0, 0.1858], ["N", 0.1667, 0.3333, 0.1858], ["N", 0.3333, 0.6667, 0.1858], ["N", 0.3333, 0.1667, 0.1858], ["N", 0.5, 0.5, 0.1858], ["N", 0.6667, 0.8333, 0.1858], ["N", 0.5, 0.0, 0.1858], ["N", 0.6667, 0.3333, 0.1858], ["N", 0.8333, 0.6667, 0.1858], ["N", 0.8333, 0.1667, 0.1858], ["Ga", 0.0, 0.5, 0.2289], ["Ga", 0.1667, 0.8333, 0.2289], ["Ga", 0.0, 0.0, 0.2289], ["Ga", 0.1667, 0.3333, 0.2289], ["Ga", 0.3333, 0.6667, 0.2289], ["Ga", 0.3333, 0.1667, 0.2289], ["Ga", 0.5, 0.5, 0.2289], ["Ga", 0.6667, 0.8333, 0.2289], ["Ga", 0.5, 0.0, 0.2289], ["Ga", 0.6667, 0.3333, 0.2289], ["Ga", 0.8333, 0.6667, 0.2289], ["Ga", 0.8333, 0.1667, 0.2289], ["N", 0.1667, 0.6667, 0.243], ["N", 0.3333, 1.0, 0.243], ["N", 0.1667, 0.1667, 0.243], ["N", 0.3333, 0.5, 0.243], ["N", 0.5, 0.8333, 0.243], ["N", 0.5, 0.3333, 0.243], ["N", 0.6667, 0.6667, 0.243], ["N", 0.8333, 1.0, 0.243], ["N", 0.6667, 0.1667, 0.243], ["N", 0.8333, 0.5, 0.243], ["N", 0.0, 0.8333, 0.243], ["N", 1.0, 0.3333, 0.243], ["H", 0.3333, 1.0, 0.2655], ["H", 0.1667, 0.1667, 0.2655], ["H", 0.3333, 0.5, 0.2655], ["H", 0.5, 0.8333, 0.2655], ["H", 0.6667, 0.6667, 0.2655], ["H", 0.6667, 0.1667, 0.2655], ["H", 0.8333, 0.5, 0.2655], ["H", 0.0, 0.8333, 0.2655], ["H", 1.0, 0.3333, 0.2655], ["Sm", 0.8878, 0.8609, 0.8175], ["Sm", 0.023, 0.8665, 0.7458], ["O", 0.0067, 0.2884, 0.7697], ["Sm", 0.558, 0.9294, 0.8093], ["O", 0.9254, 0.3188, 0.8518], ["Sm", 0.8291, 0.2826, 0.6845], ["O", 0.5305, 0.7597, 0.9139], ["O", 0.8885, 0.486, 0.8079], ["O", 0.707, 0.8801, 0.8339], ["Sm", 0.816, 0.7683, 0.6844], ["O", 0.1519, 0.6577, 0.8481], ["O", 0.3515, 0.1386, 0.896], ["Sm", 0.2056, 0.9817, 0.9317], ["O", 0.6574, 0.3055, 0.9587], ["O", 0.332, 0.8545, 0.7103], ["O", 0.9848, 0.4862, 0.6599], ["O", 0.1893, 0.536, 0.7226], ["O", 0.9684, 0.7246, 0.7085], ["O", 0.5829, 0.0204, 0.8884], ["O", 0.5192, 0.5389, 0.8005], ["O", 0.3161, 0.238, 0.7684], ["Sm", 0.3469, 0.5273, 0.6882], ["O", 0.6822, 0.3385, 0.6606], ["O", 0.3591, 0.6825, 0.9606], ["Sm", 0.3169, 0.7366, 0.7491], ["O", 0.8619, 0.1918, 0.9596], ["Sm", 0.8254, 0.4539, 0.8573], ["O", 0.9946, 0.0896, 0.8368], ["O", 0.1683, 0.8185, 0.9616], ["O", 0.4084, 0.9456, 0.7754], ["Sm", 0.6331, 0.6677, 0.7494], ["Sm", 0.1607, 0.6515, 0.9344], ["Sm", 0.533, 0.3688, 0.6863], ["O", 0.8862, 0.1675, 0.6565], ["Sm", 0.3978, 0.7909, 0.8787], ["O", 0.3344, 0.1608, 0.959], ["Sm", 0.2136, 0.8032, 0.8112], ["O", 0.1056, 0.7262, 0.7659], ["O", 0.8114, 0.8622, 0.7252], ["Al", 0.0428, 0.3814, 0.7357], ["O", 0.1628, 0.0509, 0.7169], ["Al", 0.308, 0.2038, 0.7314], ["O", 0.6055, 0.3761, 0.8439], ["Al", 0.3821, 0.5692, 0.8128], ["O", 0.4182, 0.6224, 0.8503], ["O", 0.6721, 0.1387, 0.8323], ["Sm", 0.0529, 0.7666, 0.8736], ["O", 0.5074, 0.4772, 0.9589], ["Sm", 0.8665, 0.5384, 0.7634], ["O", 0.685, 0.0796, 0.7138], ["Sm", 0.8373, 0.2746, 0.8017], ["O", 0.5197, 0.9806, 0.9576], ["Sm", 0.0371, 0.2051, 0.9337], ["O", 0.6596, 0.5549, 0.7159], ["O", 0.8393, 0.0555, 0.9087], ["O", 0.3116, 0.2045, 0.8291], ["O", 0.4878, 0.7142, 0.7238], ["Sm", 0.8181, 0.4996, 0.9365], ["Sm", 0.4924, 0.3065, 0.9283], ["Sm", 0.5915, 0.5694, 0.857], ["Sm", 0.5627, 0.1143, 0.7482], ["O", 0.6612, 0.3109, 0.7738], ["O", 0.6722, 0.8273, 0.6603], ["Al", 0.5211, 0.8251, 0.9484], ["Sm", 0.6894, 0.1391, 0.9291], ["O", 0.198, 0.375, 0.9585], ["Sm", 0.1416, 0.2083, 0.7979], ["O", 0.984, 0.9602, 0.6594], ["O", 0.0124, 0.0116, 0.9568], ["O", 0.3287, 0.1869, 0.6591], ["Sm", 0.5399, 0.8823, 0.6869], ["O", 0.9824, 0.0065, 0.7759], ["O", 0.4492, 0.1827, 0.7179], ["O", 0.1536, 0.2837, 0.8912], ["O", 0.3992, 0.9256, 0.8404], ["O", 0.3903, 0.7073, 0.7927], ["O", 0.5163, 0.4788, 0.8989], ["O", 0.8226, 0.6704, 0.8552], ["Sm", 0.3835, 0.5266, 0.9275], ["O", 0.8263, 0.7106, 0.7751], ["Sm", 0.8571, 0.0669, 0.744], ["O", 0.094, 0.8879, 0.8318], ["Sm", 0.3084, 0.0034, 0.6826], ["O", 0.3415, 0.6892, 0.6614], ["O", 0.712, 0.0671, 0.7757], ["Sm", 0.1526, 0.4548, 0.8606], ["O", 0.6776, 0.8474, 0.9629], ["O", 0.2178, 0.4193, 0.8162], ["O", 0.0331, 0.9324, 0.899], ["O", 0.1572, 0.822, 0.6577], ["Sm", 0.1016, 0.173, 0.6795], ["Sm", 0.1066, 0.6547, 0.6893], ["O", 0.4927, 0.0148, 0.6591], ["Sm", 0.5109, 0.1415, 0.8635], ["O", 0.9091, 0.4214, 0.7275], ["Sm", 0.495, 0.3274, 0.8006], ["O", 0.3217, 0.3376, 0.7089], ["O", 0.9843, 0.5013, 0.9601], ["O", 0.6826, 0.3113, 0.9005], ["O", 0.9576, 0.5721, 0.8994], ["O", 0.8338, 0.6871, 0.956], ["O", 0.193, 0.3709, 0.6575], ["Sm", 0.1725, 0.1223, 0.8667], ["O", 0.2481, 0.5782, 0.9011], ["Sm", 0.8067, 0.0799, 0.8618], ["Sm", 0.8297, 0.8605, 0.9301], ["O", 0.5149, 0.5208, 0.6594], ["O", 0.2404, 0.8318, 0.9031], ["O", 0.9961, 0.2352, 0.7126]]}, "structure_after_r2scan": {"lattice_angstrom": [[9.567, 5.524, 0.0], [-9.567, 5.524, 0.0], [0.0, 0.0, 45.379]], "sites_fractional": [["Ga", 0.9991, 0.4948, 0.6179], ["Ga", 0.1623, 0.826, 0.6173], ["Ga", 0.9927, 0.9908, 0.6173], ["Ga", 0.1693, 0.3418, 0.6162], ["Ga", 0.3327, 0.6706, 0.6198], ["Ga", 0.3311, 0.1716, 0.6182], ["Ga", 0.5034, 0.5034, 0.6198], ["Ga", 0.6662, 0.8362, 0.6172], ["Ga", 0.4997, 0.0048, 0.618], ["Ga", 0.666, 0.3313, 0.6188], ["Ga", 0.8343, 0.6642, 0.6077], ["Ga", 0.8415, 0.1633, 0.6162], ["N", 0.1647, 0.6619, 0.6036], ["N", 0.3287, 0.0006, 0.6046], ["N", 0.1606, 0.1653, 0.6045], ["N", 0.3413, 0.508, 0.604], ["N", 0.4987, 0.8363, 0.6042], ["N", 0.5014, 0.3359, 0.6045], ["N", 0.6676, 0.6675, 0.6035], ["N", 0.8322, 0.9945, 0.6019], ["N", 0.6714, 0.1679, 0.6043], ["N", 0.8322, 0.4962, 0.6032], ["N", 0.0011, 0.8311, 0.6018], ["N", 0.0013, 0.3345, 0.602], ["Ga", 0.167, 0.6656, 0.5612], ["Ga", 0.3331, 0.0005, 0.5615], ["Ga", 0.1659, 0.1667, 0.5615], ["Ga", 0.3348, 0.502, 0.5614], ["Ga", 0.499, 0.8336, 0.5615], ["Ga", 0.5001, 0.3339, 0.5616], ["Ga", 0.6639, 0.6666, 0.5601], ["Ga", 0.8332, 0.9995, 0.5601], ["Ga", 0.6672, 0.1665, 0.5614], ["Ga", 0.8333, 0.4965, 0.56], ["Ga", 0.0027, 0.8357, 0.5593], ["Ga", 0.0003, 0.3335, 0.5603], ["N", 0.0, 0.5, 0.547], ["N", 0.1667, 0.8333, 0.547], ["N", 0.0, 0.0, 0.547], ["N", 0.1667, 0.3333, 0.547], ["N", 0.3333, 0.6667, 0.547], ["N", 0.3333, 0.1667, 0.547], ["N", 0.5, 0.5, 0.547], ["N", 0.6667, 0.8333, 0.547], ["N", 0.5, 0.0, 0.547], ["N", 0.6667, 0.3333, 0.547], ["N", 0.8333, 0.6667, 0.547], ["N", 0.8333, 0.1667, 0.547], ["Ga", 0.0, 0.5, 0.5038], ["Ga", 0.1667, 0.8333, 0.5038], ["Ga", 0.0, 0.0, 0.5038], ["Ga", 0.1667, 0.3333, 0.5038], ["Ga", 0.3333, 0.6667, 0.5038], ["Ga", 0.3333, 0.1667, 0.5038], ["Ga", 0.5, 0.5, 0.5038], ["Ga", 0.6667, 0.8333, 0.5038], ["Ga", 0.5, 0.0, 0.5038], ["Ga", 0.6667, 0.3333, 0.5038], ["Ga", 0.8333, 0.6667, 0.5038], ["Ga", 0.8333, 0.1667, 0.5038], ["N", 0.1667, 0.6667, 0.4897], ["N", 0.3333, 1.0, 0.4897], ["N", 0.1667, 0.1667, 0.4897], ["N", 0.3333, 0.5, 0.4897], ["N", 0.5, 0.8333, 0.4897], ["N", 0.5, 0.3333, 0.4897], ["N", 0.6667, 0.6667, 0.4897], ["N", 0.8333, 1.0, 0.4897], ["N", 0.6667, 0.1667, 0.4897], ["N", 0.8333, 0.5, 0.4897], ["N", 0.0, 0.8333, 0.4897], ["N", 1.0, 0.3333, 0.4897], ["Ga", 0.1667, 0.6667, 0.4466], ["Ga", 0.3333, 1.0, 0.4466], ["Ga", 0.1667, 0.1667, 0.4466], ["Ga", 0.3333, 0.5, 0.4466], ["Ga", 0.5, 0.8333, 0.4466], ["Ga", 0.5, 0.3333, 0.4466], ["Ga", 0.6667, 0.6667, 0.4466], ["Ga", 0.8333, 1.0, 0.4466], ["Ga", 0.6667, 0.1667, 0.4466], ["Ga", 0.8333, 0.5, 0.4466], ["Ga", 0.0, 0.8333, 0.4466], ["Ga", 1.0, 0.3333, 0.4466], ["N", 0.0, 0.5, 0.4325], ["N", 0.1667, 0.8333, 0.4325], ["N", 0.0, 0.0, 0.4325], ["N", 0.1667, 0.3333, 0.4325], ["N", 0.3333, 0.6667, 0.4325], ["N", 0.3333, 0.1667, 0.4325], ["N", 0.5, 0.5, 0.4325], ["N", 0.6667, 0.8333, 0.4325], ["N", 0.5, 0.0, 0.4325], ["N", 0.6667, 0.3333, 0.4325], ["N", 0.8333, 0.6667, 0.4325], ["N", 0.8333, 0.1667, 0.4325], ["Ga", 0.0, 0.5, 0.3894], ["Ga", 0.1667, 0.8333, 0.3894], ["Ga", 0.0, 0.0, 0.3894], ["Ga", 0.1667, 0.3333, 0.3894], ["Ga", 0.3333, 0.6667, 0.3894], ["Ga", 0.3333, 0.1667, 0.3894], ["Ga", 0.5, 0.5, 0.3894], ["Ga", 0.6667, 0.8333, 0.3894], ["Ga", 0.5, 0.0, 0.3894], ["Ga", 0.6667, 0.3333, 0.3894], ["Ga", 0.8333, 0.6667, 0.3894], ["Ga", 0.8333, 0.1667, 0.3894], ["N", 0.1667, 0.6667, 0.3753], ["N", 0.3333, 1.0, 0.3753], ["N", 0.1667, 0.1667, 0.3753], ["N", 0.3333, 0.5, 0.3753], ["N", 0.5, 0.8333, 0.3753], ["N", 0.5, 0.3333, 0.3753], ["N", 0.6667, 0.6667, 0.3753], ["N", 0.8333, 1.0, 0.3753], ["N", 0.6667, 0.1667, 0.3753], ["N", 0.8333, 0.5, 0.3753], ["N", 0.0, 0.8333, 0.3753], ["N", 1.0, 0.3333, 0.3753], ["H", 0.3333, 1.0, 0.3528], ["H", 0.1667, 0.1667, 0.3528], ["H", 0.3333, 0.5, 0.3528], ["H", 0.5, 0.8333, 0.3528], ["H", 0.6667, 0.6667, 0.3528], ["H", 0.6667, 0.1667, 0.3528], ["H", 0.8333, 0.5, 0.3528], ["H", 0.0, 0.8333, 0.3528], ["H", 1.0, 0.3333, 0.3528], ["Ga", 0.9927, 0.4955, 0.0015], ["Ga", 0.1653, 0.8293, 0.003], ["Ga", 0.0006, 0.0013, 0.0], ["Ga", 0.1716, 0.3433, 1.0], ["Ga", 0.3344, 0.6647, 0.0029], ["Ga", 0.3316, 0.1694, 0.0007], ["Ga", 0.5042, 0.4989, 0.9995], ["Ga", 0.671, 0.8374, 0.0047], ["Ga", 0.4993, 0.999, 0.0001], ["Ga", 0.6611, 0.3263, 0.001], ["Ga", 0.8339, 0.6745, 0.9992], ["Ga", 0.8385, 0.1698, 0.0011], ["N", 0.1648, 0.6607, 0.0152], ["N", 0.3342, 0.0013, 0.0141], ["N", 0.1653, 0.171, 0.0138], ["N", 0.3399, 0.5019, 0.0151], ["N", 0.4992, 0.8345, 0.0155], ["N", 0.4989, 0.3313, 0.0151], ["N", 0.6671, 0.6672, 0.0149], ["N", 0.8386, 0.0042, 0.0157], ["N", 0.667, 0.1632, 0.0145], ["N", 0.8267, 0.5012, 0.0137], ["N", 0.0002, 0.8355, 0.0149], ["N", 0.0029, 0.3365, 0.0154], ["Ga", 0.1662, 0.6652, 0.0578], ["Ga", 0.3343, 0.001, 0.0571], ["Ga", 0.1662, 0.1674, 0.0568], ["Ga", 0.3344, 0.4996, 0.0575], ["Ga", 0.4996, 0.834, 0.058], ["Ga", 0.4998, 0.3333, 0.0574], ["Ga", 0.6666, 0.6655, 0.0574], ["Ga", 0.8352, 0.0016, 0.0579], ["Ga", 0.6667, 0.166, 0.0572], ["Ga", 0.832, 0.5006, 0.0569], ["Ga", 0.9991, 0.8336, 0.0574], ["Ga", 0.0009, 0.3338, 0.0576], ["N", 0.0, 0.5, 0.0713], ["N", 0.1667, 0.8333, 0.0713], ["N", 0.0, 0.0, 0.0713], ["N", 0.1667, 0.3333, 0.0713], ["N", 0.3333, 0.6667, 0.0713], ["N", 0.3333, 0.1667, 0.0713], ["N", 0.5, 0.5, 0.0713], ["N", 0.6667, 0.8333, 0.0713], ["N", 0.5, 0.0, 0.0713], ["N", 0.6667, 0.3333, 0.0713], ["N", 0.8333, 0.6667, 0.0713], ["N", 0.8333, 0.1667, 0.0713], ["Ga", 0.0, 0.5, 0.1145], ["Ga", 0.1667, 0.8333, 0.1145], ["Ga", 0.0, 0.0, 0.1145], ["Ga", 0.1667, 0.3333, 0.1145], ["Ga", 0.3333, 0.6667, 0.1145], ["Ga", 0.3333, 0.1667, 0.1145], ["Ga", 0.5, 0.5, 0.1145], ["Ga", 0.6667, 0.8333, 0.1145], ["Ga", 0.5, 0.0, 0.1145], ["Ga", 0.6667, 0.3333, 0.1145], ["Ga", 0.8333, 0.6667, 0.1145], ["Ga", 0.8333, 0.1667, 0.1145], ["N", 0.1667, 0.6667, 0.1286], ["N", 0.3333, 1.0, 0.1286], ["N", 0.1667, 0.1667, 0.1286], ["N", 0.3333, 0.5, 0.1286], ["N", 0.5, 0.8333, 0.1286], ["N", 0.5, 0.3333, 0.1286], ["N", 0.6667, 0.6667, 0.1286], ["N", 0.8333, 1.0, 0.1286], ["N", 0.6667, 0.1667, 0.1286], ["N", 0.8333, 0.5, 0.1286], ["N", 0.0, 0.8333, 0.1286], ["N", 1.0, 0.3333, 0.1286], ["Ga", 0.1667, 0.6667, 0.1717], ["Ga", 0.3333, 1.0, 0.1717], ["Ga", 0.1667, 0.1667, 0.1717], ["Ga", 0.3333, 0.5, 0.1717], ["Ga", 0.5, 0.8333, 0.1717], ["Ga", 0.5, 0.3333, 0.1717], ["Ga", 0.6667, 0.6667, 0.1717], ["Ga", 0.8333, 1.0, 0.1717], ["Ga", 0.6667, 0.1667, 0.1717], ["Ga", 0.8333, 0.5, 0.1717], ["Ga", 0.0, 0.8333, 0.1717], ["Ga", 1.0, 0.3333, 0.1717], ["N", 0.0, 0.5, 0.1858], ["N", 0.1667, 0.8333, 0.1858], ["N", 0.0, 0.0, 0.1858], ["N", 0.1667, 0.3333, 0.1858], ["N", 0.3333, 0.6667, 0.1858], ["N", 0.3333, 0.1667, 0.1858], ["N", 0.5, 0.5, 0.1858], ["N", 0.6667, 0.8333, 0.1858], ["N", 0.5, 0.0, 0.1858], ["N", 0.6667, 0.3333, 0.1858], ["N", 0.8333, 0.6667, 0.1858], ["N", 0.8333, 0.1667, 0.1858], ["Ga", 0.0, 0.5, 0.2289], ["Ga", 0.1667, 0.8333, 0.2289], ["Ga", 0.0, 0.0, 0.2289], ["Ga", 0.1667, 0.3333, 0.2289], ["Ga", 0.3333, 0.6667, 0.2289], ["Ga", 0.3333, 0.1667, 0.2289], ["Ga", 0.5, 0.5, 0.2289], ["Ga", 0.6667, 0.8333, 0.2289], ["Ga", 0.5, 0.0, 0.2289], ["Ga", 0.6667, 0.3333, 0.2289], ["Ga", 0.8333, 0.6667, 0.2289], ["Ga", 0.8333, 0.1667, 0.2289], ["N", 0.1667, 0.6667, 0.243], ["N", 0.3333, 1.0, 0.243], ["N", 0.1667, 0.1667, 0.243], ["N", 0.3333, 0.5, 0.243], ["N", 0.5, 0.8333, 0.243], ["N", 0.5, 0.3333, 0.243], ["N", 0.6667, 0.6667, 0.243], ["N", 0.8333, 1.0, 0.243], ["N", 0.6667, 0.1667, 0.243], ["N", 0.8333, 0.5, 0.243], ["N", 0.0, 0.8333, 0.243], ["N", 1.0, 0.3333, 0.243], ["H", 0.3333, 1.0, 0.2655], ["H", 0.1667, 0.1667, 0.2655], ["H", 0.3333, 0.5, 0.2655], ["H", 0.5, 0.8333, 0.2655], ["H", 0.6667, 0.6667, 0.2655], ["H", 0.6667, 0.1667, 0.2655], ["H", 0.8333, 0.5, 0.2655], ["H", 0.0, 0.8333, 0.2655], ["H", 1.0, 0.3333, 0.2655], ["Sm", 0.8756, 0.8587, 0.8176], ["Sm", 0.0086, 0.8531, 0.7447], ["O", 0.9985, 0.2824, 0.7673], ["Sm", 0.5384, 0.9044, 0.8115], ["O", 0.9174, 0.3157, 0.85], ["Sm", 0.8097, 0.2628, 0.6826], ["O", 0.539, 0.7647, 0.9156], ["O", 0.8544, 0.4755, 0.8052], ["O", 0.6931, 0.8624, 0.8397], ["Sm", 0.8051, 0.7596, 0.6799], ["O", 0.1052, 0.6357, 0.8462], ["O", 0.3373, 0.1302, 0.8973], ["Sm", 0.1901, 0.9758, 0.935], ["O", 0.6445, 0.2957, 0.9606], ["O", 0.3436, 0.869, 0.7132], ["O", 0.9712, 0.47, 0.6575], ["O", 0.1798, 0.52, 0.721], ["O", 0.9339, 0.6926, 0.7083], ["O", 0.578, 0.022, 0.8881], ["O", 0.5198, 0.5273, 0.8028], ["O", 0.3103, 0.2127, 0.7679], ["Sm", 0.344, 0.5233, 0.6873], ["O", 0.6739, 0.3372, 0.6591], ["O", 0.3567, 0.6782, 0.9616], ["Sm", 0.3012, 0.718, 0.7488], ["O", 0.8616, 0.1877, 0.9615], ["Sm", 0.8261, 0.4594, 0.8563], ["O", 0.9861, 0.0966, 0.8354], ["O", 0.1578, 0.8062, 0.9638], ["O", 0.3796, 0.9144, 0.7789], ["Sm", 0.6114, 0.6651, 0.7536], ["Sm", 0.1479, 0.6362, 0.9359], ["Sm", 0.5326, 0.3632, 0.6894], ["O", 0.8823, 0.1537, 0.6545], ["Sm", 0.3993, 0.7982, 0.8804], ["O", 0.319, 0.1687, 0.9605], ["Sm", 0.1828, 0.7968, 0.8103], ["O", 0.0886, 0.7086, 0.763], ["O", 0.7965, 0.846, 0.7226], ["Al", 0.0306, 0.3703, 0.7334], ["O", 0.1475, 0.0414, 0.7152], ["Al", 0.2941, 0.1895, 0.7306], ["O", 0.5994, 0.3775, 0.8447], ["Al", 0.3843, 0.5648, 0.8093], ["O", 0.4072, 0.6395, 0.8447], ["O", 0.6538, 0.1283, 0.8309], ["Sm", 0.0479, 0.7718, 0.8757], ["O", 0.5141, 0.4839, 0.9598], ["Sm", 0.8284, 0.5198, 0.757], ["O", 0.6761, 0.0704, 0.7133], ["Sm", 0.8253, 0.2659, 0.7996], ["O", 0.5037, 0.9744, 0.9584], ["Sm", 0.0358, 0.1943, 0.935], ["O", 0.6335, 0.5046, 0.7301], ["O", 0.8327, 0.0591, 0.9097], ["O", 0.3153, 0.1995, 0.8296], ["O", 0.4795, 0.7033, 0.72], ["Sm", 0.7995, 0.5004, 0.9377], ["Sm", 0.4853, 0.303, 0.9279], ["Sm", 0.5891, 0.5791, 0.8555], ["Sm", 0.5301, 0.0767, 0.7472], ["O", 0.6545, 0.2826, 0.7701], ["O", 0.6689, 0.8294, 0.6569], ["Al", 0.5141, 0.8231, 0.95], ["Sm", 0.6845, 0.1384, 0.9306], ["O", 0.1883, 0.3828, 0.96], ["Sm", 0.1384, 0.2047, 0.7962], ["O", 0.9798, 0.9481, 0.6569], ["O", 0.9996, 0.9985, 0.9588], ["O", 0.3249, 0.1888, 0.6584], ["Sm", 0.5358, 0.877, 0.6855], ["O", 0.9762, 0.0018, 0.775], ["O", 0.4313, 0.1661, 0.7169], ["O", 0.1697, 0.3002, 0.893], ["O", 0.3733, 0.9134, 0.8411], ["O", 0.4371, 0.6949, 0.7827], ["O", 0.5285, 0.4916, 0.8995], ["O", 0.8204, 0.6772, 0.8563], ["Sm", 0.3729, 0.5173, 0.9272], ["O", 0.8167, 0.7136, 0.7759], ["Sm", 0.8455, 0.0536, 0.7426], ["O", 0.0864, 0.9009, 0.8333], ["Sm", 0.2931, 0.9921, 0.6805], ["O", 0.3314, 0.6892, 0.6601], ["O", 0.6903, 0.0335, 0.7756], ["Sm", 0.1491, 0.457, 0.8581], ["O", 0.673, 0.8575, 0.9648], ["O", 0.2155, 0.4273, 0.8115], ["O", 0.0211, 0.9412, 0.9005], ["O", 0.1338, 0.8007, 0.6568], ["Sm", 0.0934, 0.1663, 0.6775], ["Sm", 0.0817, 0.6286, 0.6898], ["O", 0.4918, 0.02, 0.6579], ["Sm", 0.4958, 0.1431, 0.8623], ["O", 0.9059, 0.4183, 0.7228], ["Sm", 0.5023, 0.3188, 0.7991], ["O", 0.3088, 0.3268, 0.7094], ["O", 0.9627, 0.4877, 0.9617], ["O", 0.6732, 0.3074, 0.9008], ["O", 0.9521, 0.5713, 0.9017], ["O", 0.8301, 0.6952, 0.9583], ["O", 0.1882, 0.3702, 0.6554], ["Sm", 0.1644, 0.1233, 0.8669], ["O", 0.2482, 0.5826, 0.8993], ["Sm", 0.7954, 0.0801, 0.8624], ["Sm", 0.8011, 0.8455, 0.9282], ["O", 0.534, 0.5303, 0.6603], ["O", 0.2348, 0.8291, 0.9053], ["O", 0.9829, 0.2265, 0.7104]]}, "definitions": "The barrier for holes is the channel's valence edge less the insulator's, and that for electrons is the insulator's conduction edge less the channel's. By our own rule, the glass's valence edge passes over one filled level for every 20 anions, which in oxides usually puts it 0.2 to 0.7 eV under the highest, and with nitrogen can put it further. Its conduction edge passes over up to as many empty levels that are spread over fewer than ten atoms.", "run_times": ["r²SCAN and HSE06 on the channel's crystal in our DFT code (4 atoms): 11 s on 16 vCPUs (Intel Xeon).", "melt, quench and vibrations of the glass with PET-MAD, 6 runs (100 atoms): 1,375 to 1,920 s each on 4 vCPUs (AMD EPYC).", "r²SCAN relaxation of the glass in our DFT code, 6 runs (100 atoms): 152 to 867 s each on 16 vCPUs (AMD EPYC).", "levels of the glass in our DFT code, once with HSE06 and twice with dielectric-dependent PBE0, 6 runs (100 atoms): 236 to 836 s each on 16 vCPUs (AMD EPYC, Intel Xeon).", "melt and quench of the insulator on the channel with PET-MAD, 10 runs (277 atoms): 708 to 2,020 s each on 16 vCPUs (AMD EPYC, Intel Xeon).", "r²SCAN relaxation of the stack in our DFT code, 10 runs (367 atoms): 465 to 1,003 s each on 16 vCPUs (AMD EPYC, Intel Xeon)."]}